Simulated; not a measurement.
{"formula": "MgZr2S4", "space_group": "P2/m", "property": "orbital make-up of the electronic states", "method": {"name": "r²SCAN, with Löwdin's projections of the states", "program": "our DFT code", "known_error": "In our tests on 61 crystals, our DFT code and VASP agreed within 0.05 eV on a centre and 1 point on a share nine times in ten, but another choice of orbitals often changes a share by 10 to 60% of itself, and typically moves a centre by 0.1 eV, or by 0.3 for an early metal's d and 0.7 for a metal's p."}, "notes": ["Our DFT code projects the states on free atoms' orbitals, made orthogonal by Löwdin's method, and our own script averages over energy, so counts and shares are approximate.", "A shell's centre is the mean energy of the middle 80% of its filled states, over all its element's atoms, and its marks are the means around their 10% and 90% points. Its count includes its share of the bonds, so a formally empty shell has one too.", "Energies are from the Fermi level, and states are counted down to −17 eV. A shell may have gaps between its marks, so its centre is a mean and needn't be a level. Weight in a distant band can pull a mark far out, and the centre too.", "Densities of states are of both spins, and are converged to about 5%, except beside narrow peaks and in dips. Those at the Fermi level are averaged over about 0.1 eV, so beside a steep edge they take in its tail.", "The rest of the states lies in shells that aren't named, such as most elements' outer s, or in no orbital, as between the atoms. Most metals' empty p shells aren't projected on, so their neighbours' counts and shares take in part of that weight."], "structure": {"cell": {"a": 6.182, "b": 3.611, "c": 6.333, "beta": 90.89}, "sites": [["Mg", "1a", 0, 0, 0], ["Zr", "1c", 0, 0, 0.5], ["Zr", "1h", 0.5, 0.5, 0.5], ["S", "2m", 0.3309, 0, 0.2567], ["S", "2n", 0.1686, 0.5, 0.7557]], "relaxed_in": "r²SCAN", "starting_structure": "a calculated one from the Alexandria database"}, "values": {"filled_shells": {"Zr 4d": {"electrons_per_atom": 2.9, "centre_eV": null, "lower_mark_eV": null, "upper_mark_eV": -0.3}, "S 3p": {"electrons_per_atom": 4.8, "centre_eV": -4.41, "lower_mark_eV": -6.1, "upper_mark_eV": -2.9}}, "states_at_the_fermi_level_per_eV_per_atom": 0.36, "mean_states_per_eV_per_atom_in_ranges_from_the_fermi_level": {"−1.5 to 0 eV": 0.19, "−0.3 to 0 eV": 0.37, "0 to 0.3 eV": 0.41, "0 to 1.5 eV": 0.47}, "shares_at_the_fermi_level_percent": {"Zr 4d": 75, "S 3p": 17, "the rest": 8}, "states_at_the_fermi_level_per_eV_per_atom_of_its_element": {"Zr 4d": 0.94, "S 3p": 0.11}}, "ground_state": {"method": "r²SCAN", "program": "our DFT code", "energy_above_hull_meV_per_atom": 74, "magnetic_order": "none"}, "notes_on_the_results": {"notes": ["Part of Zr 4d lies far down, among the s bands, which pull its lower mark down to −10.4 eV, and can pull its centre too, which comes out at −3.89 eV, so neither is given as a value.", "Within 1.5 eV of the Fermi level the density of states, per eV and atom and averaged over about 0.1 eV, is highest (0.55) at +0.70 eV. Unaveraged, it is under 0.002, as in a gap or a very light band, from about −1.98 to −1.08 eV."]}, "run_times": {"this_property": ["Our DFT code, r²SCAN single point with density of states (7 atoms, 360 k-points, 2,178-point k-mesh for the density of states): 23 s on 16 vCPUs (Intel Xeon)."]}}